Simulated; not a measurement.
{"formula": "CaAlTaO5", "space_group": "C2/c", "property": "electronic permittivity and Born charges", "method": {"name": "HSE06 perturbation theory, with the ions held, on the structure from r²SCAN", "program": "dft", "known_error": "In our tests of HSE06 on 19 crystals without moments, the electronic permittivity was typically 2% from the measured one, and at worst 35% too low."}, "notes": ["Those differ slightly, which adds to the error of any difference between the runs, and can by itself fail a check.", "The indices and the reflectance, at normal incidence, hold well below the gap and above the vibrations, and the polarisability is by Clausius and Mossotti's relation. A single permittivity is a mean over directions, and the single index and the reflectance follow from the mean electronic permittivity. The principal indices are listed lowest first, and the birefringence is their spread.", "Tensors have x along a and y in the plane of a and b, and a Born tensor is that of the atom at its site's listed position, with a row for each direction of the field. An element's sites are numbered in the structure's order.", "The structure's stability wasn't tested in HSE06.", "The values leave out spin–orbit coupling.", "The remaining notes are on the crystal's structure and ground state.", "In a wide-gap oxide of Ti, V, Nb, Ta, Mo or W, the gap in r²SCAN is typically 0 to 15% below the measured edge of absorption, by our tests."], "caution": "Some of these results are doubtful; see the notes after them.", "structure": {"cell": {"a": 6.719, "b": 8.939, "c": 7.368, "beta": 114.4}, "sites": [["Ca", "4e", 0, 0.3325, 0.25], ["Al", "4e", 0, 0.6835, 0.25], ["Ta", "4a", 0, 0, 0], ["O", "4e", 0, 0.0744, 0.25], ["O", "8f", 0.1037, 0.2038, 0.6128], ["O", "8f", 0.1913, 0.4419, 0.9127]], "relaxed_in": "r²SCAN", "starting_structure": "a calculated one from the Materials Project"}, "values": {"electronic_permittivity": 3.48, "refractive_index": 1.87, "principal_refractive_indices": [1.845, 1.854, 1.896], "birefringence": 0.051, "reflectance_below_the_gap": 0.091, "electronic_polarisability_Å3_per_formula_unit": 10.9, "electronic_permittivity_tensor": [[3.44, 0, -0.03], [0, 3.4, 0], [-0.03, 0, 3.59]], "born_charges_e": [{"site": "Ca", "mean": 2.45, "tensor": [[2.51, 0, 0.25], [0, 2.64, 0], [0.34, 0, 2.2]]}, {"site": "Al", "mean": 2.98, "tensor": [[2.8, 0, 0.58], [0, 3.34, 0], [-0.14, 0, 2.82]]}, {"site": "Ta", "mean": 6.53, "tensor": [[6.45, -0.25, -0.77], [0.2, 5.68, 0], [-0.32, 0.75, 7.46]]}, {"site": "O1", "mean": -2.82, "tensor": [[-1.86, 0, 1.64], [0, -1.86, 0], [1.66, 0, -4.74]]}, {"site": "O2", "mean": -2.23, "tensor": [[-1.77, 0, 0.01], [-0.12, -2.94, -0.69], [0.01, -0.74, -1.98]]}, {"site": "O3", "mean": -2.34, "tensor": [[-3.17, -0.54, -0.87], [-0.67, -1.96, -0.27], [-0.78, -0.29, -1.89]]}]}, "ground_state": {"method": "r²SCAN", "program": "dft", "energy_above_hull_meV_per_atom": 7, "magnetic_order": "none"}, "notes_on_the_results": {"notes": ["The field's k-mesh was a little too coarse. So HSE06's response is corrected by two thirds of the change that r²SCAN shows from that mesh to a converged one, since HSE06's electronic permittivity changed by about that share in our tests. Uncorrected, the mean electronic permittivity is 3.46."]}, "run_times": {"this_property": ["HSE06 single point (16 atoms, 16 k-points): 12 s on 16 vCPUs (AMD EPYC).", "HSE06 DFPT permittivity and Born charges with their ground state (16 atoms, 16 k-points): 6.7 min on 16 vCPUs (AMD EPYC).", "r²SCAN DFPT permittivity and Born charges with their ground state (16 atoms, 16 k-points): 36 s on 16 vCPUs (AMD EPYC).", "r²SCAN DFPT permittivity and Born charges with their ground state (16 atoms, 48 k-points, 48-point k-mesh for the density and further k-points of its own for the field's response): 12 s on 16 vCPUs (AMD EPYC).", "Together these used 2.0 vCPU-hours."]}}